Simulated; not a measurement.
{"formula": "LiSrB3S6", "space_group": "Cc", "property": "electronic permittivity and Born charges", "method": {"name": "HSE06 perturbation theory, with the ions held, on the structure from r²SCAN", "program": "dft", "known_error": "In our tests of HSE06 on 19 crystals without moments, the electronic permittivity was typically 2% from the measured one, and at worst 35% too low."}, "notes": ["The indices and the reflectance, at normal incidence, hold well below the gap and above the vibrations, and the polarisability is by Clausius and Mossotti's relation. A single permittivity is a mean over directions, and the single index and the reflectance follow from the mean electronic permittivity. The principal indices are listed lowest first, and the birefringence is their spread.", "Tensors have x along a and y in the plane of a and b, and a Born tensor is that of the atom at its site's listed position, with a row for each direction of the field. An element's sites are numbered in the structure's order.", "The structure's stability wasn't tested in HSE06.", "The remaining notes are on the crystal's structure and ground state.", "The gap in r²SCAN is typically 20 to 30% too narrow, by our tests."], "caution": "Some of these results are doubtful; see the notes after them.", "values": {"electronic_permittivity": 3.95, "refractive_index": 1.99, "principal_refractive_indices": [1.748, 2.093, 2.101], "birefringence": 0.353, "reflectance_below_the_gap": 0.109, "electronic_polarisability_Å3_per_formula_unit": 27.5, "electronic_permittivity_tensor": [[4.33, 0, 0.33], [0, 4.38, 0], [0.33, 0, 3.14]], "born_charges_e": [{"site": "Li", "mean": 1.18, "tensor": [[1.21, -0.27, 0.21], [0.2, 1.26, 0.02], [0.02, 0, 1.07]]}, {"site": "Sr", "mean": 2.52, "tensor": [[2.51, -0.26, 0.14], [0.2, 2.49, -0.47], [0.07, 0.04, 2.57]]}, {"site": "B1", "mean": 1.5, "tensor": [[2.23, 0.24, 0.33], [0.5, 1.99, -0.2], [0.4, -0.33, 0.29]]}, {"site": "B2", "mean": 1.44, "tensor": [[1.66, -0.11, 0.49], [-0.08, 2.32, -0.67], [0.47, -0.56, 0.35]]}, {"site": "B3", "mean": 1.52, "tensor": [[2.35, -0.29, 0.47], [-0.2, 1.96, -0.09], [0.55, -0.27, 0.27]]}, {"site": "S1", "mean": -1.68, "tensor": [[-2.16, 0.55, -0.47], [0.48, -1.65, 0.31], [-0.41, 0.32, -1.23]]}, {"site": "S2", "mean": -1.6, "tensor": [[-2.16, 0.49, -0.28], [0.51, -1.58, 0.14], [-0.17, 0.04, -1.05]]}, {"site": "S3", "mean": -1.1, "tensor": [[-1.07, -0.4, -0.08], [-0.55, -1.75, 0.22], [-0.08, 0.19, -0.49]]}, {"site": "S4", "mean": -1.1, "tensor": [[-2.05, 0.04, -0.36], [0.16, -0.92, -0.05], [-0.4, -0.14, -0.33]]}, {"site": "S5", "mean": -1.62, "tensor": [[-1.41, 0.08, -0.19], [0.03, -2.33, -0.22], [-0.17, -0.18, -1.12]]}, {"site": "S6", "mean": -1.07, "tensor": [[-1.08, 0.52, -0.26], [0.5, -1.79, 0.33], [-0.29, 0.38, -0.33]]}]}, "structure": {"cell": {"a": 15.004, "b": 8.747, "c": 7.938, "beta": 116.83}, "sites": [["Li", "4a", 0, 0.1065, 0], ["Sr", "4a", 0.1612, 0.3802, 0.4601], ["B", "4a", 0.2007, 0.0387, 0.8903], ["B", "4a", 0.3268, 0.3201, 0.9063], ["B", "4a", 0.4226, 0.0068, 0.9948], ["S", "4a", 0.0296, 0.392, 0.0381], ["S", "4a", 0.0872, 0.0488, 0.3564], ["S", "4a", 0.2043, 0.246, 0.8622], ["S", "4a", 0.3058, 0.0892, 0.4465], ["S", "4a", 0.3235, 0.4839, 0.343], ["S", "4a", 0.4422, 0.212, -0.0025]], "relaxed_in": "r²SCAN", "starting_structure": "a measured one from the Crystallography Open Database"}, "ground_state": {"method": "r²SCAN", "program": "dft", "energy_above_hull_meV_per_atom": 0, "magnetic_order": "none"}, "notes_on_the_results": {"notes": ["Those differ slightly, which adds to the error of any difference between the runs, and can by itself fail a check.", "The field's k-mesh was a little too coarse. So HSE06's response is corrected by two thirds of the change that r²SCAN shows from that mesh to a converged one, since HSE06's electronic permittivity changed by about that share in our tests. Uncorrected, the mean electronic permittivity is 3.87."]}, "run_times": {"this_property": ["HSE06 single point (22 atoms, 6 k-points): 17 s on 16 vCPUs (AMD EPYC).", "HSE06 DFPT permittivity and Born charges with their ground state (22 atoms, 6 k-points): 5.3 min on 16 vCPUs (AMD EPYC).", "r²SCAN DFPT permittivity and Born charges with their ground state (22 atoms, 6 k-points): 38 s on 16 vCPUs (AMD EPYC).", "r²SCAN DFPT permittivity and Born charges with their ground state (22 atoms, 24 k-points, further k-points of its own for the field's response): 25 s on 16 vCPUs (AMD EPYC).", "Together these used 1.8 vCPU-hours."]}}